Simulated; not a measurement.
{"formula": "SiP2O7", "space_group": "P-1", "property": "spin–orbit splittings at the band edges", "method": {"name": "r²SCAN with spin–orbit coupling", "program": "dft", "known_error": "In our tests on 11 semiconductors with no atom heavier than tellurium, r²SCAN's split-off energies were typically 5% under the measured ones (in Carrier and Wei, arXiv:cond-mat/0403409), while its gaps are usually too narrow, and its spin splittings have had only one test against measurement (Sakano et al., arXiv:1205.3005)."}, "notes": ["The bands, and so the gap, were made self-consistent with spin–orbit coupling, with no atom moved.", "The crystal has an inversion, which with time reversal keeps every level twofold, so no band's spins are split.", "Coordinates of k are in the reciprocal axes of the conventional cell.", "The remaining notes are on the crystal's structure and ground state.", "The gap in r²SCAN is typically 20 to 30% too narrow, by our tests."], "values": {"r²SCAN_gap_without_the_coupling_eV": 6.83, "r²SCAN_gap_with_the_coupling_eV": 6.83, "valence_top_at": "near k = (0, 0.42, −0.42)", "conduction_bottom_at": "Γ", "valence_spin_splitting_meV": 0, "valence_spin_splitting_coefficient_α_eV_Å": 0, "conduction_spin_splitting_meV": 0, "conduction_spin_splitting_coefficient_α_eV_Å": 0}, "structure": {"cell": {"a": 4.571, "b": 6.609, "c": 7.523, "alpha": 91.23, "beta": 93.47, "gamma": 104.04}, "sites": [["Si", "1a", 0, 0, 0], ["Si", "1h", 0.5, 0.5, 0.5], ["P", "2i", 0.0093, 0.6367, 0.26], ["P", "2i", 0.3906, 0.7569, 0.8114], ["O", "2i", 0.11, 0.8296, 0.1542], ["O", "2i", 0.1745, 0.3358, 0.5841], ["O", "2i", 0.1933, 0.9088, 0.8286], ["O", "2i", 0.2062, 0.535, 0.8732], ["O", "2i", 0.2821, 0.5547, 0.3141], ["O", "2i", 0.3283, 0.1929, 0.0639], ["O", "2i", 0.4467, 0.7241, 0.6169]], "relaxed_in": "r²SCAN", "starting_structure": "a guess, made by putting other elements into another crystal's structure, and relaxing or resizing it with learned potentials"}, "ground_state": {"method": "r²SCAN", "program": "dft", "energy_above_hull_meV_per_atom": 0, "magnetic_order": "none"}, "notes_on_the_results": {"notes": ["Without the coupling, neither edge is a threefold level that lies clear of the other bands, so no split-off energy is given."]}, "run_times": {"this_property": ["r²SCAN+SOC single point with band energies (20 atoms, 48 k-points, with a search for the band edges over many further k-points): 15 s on 16 vCPUs (AMD EPYC)."]}}